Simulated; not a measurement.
{"formula": "SrCl2F8", "space_group": "I422", "property": "band gap", "method": {"name": "HSE06, without phonons or spin–orbit coupling, but for the values that name the coupling", "program": "dft"}, "notes": ["HSE06's band edges were sought on its k-mesh, at points where the ground state's bands lie at or near their edges, and where its own levels pointed to a narrower gap. So a place that symmetry doesn't fix is usually taken from those bands, and is only rough.", "Coordinates of k are in the reciprocal axes of the conventional cell."], "structure": {"cell": {"a": 5.768, "c": 10.531}, "sites": [["Sr", "2a", 0, 0, 0], ["Cl", "4d", 0, 0.5, 0.25], ["F", "16k", 0.1526, 0.3384, 0.8722]], "relaxed_in": "r²SCAN", "starting_structure": "a calculated one from the Alexandria database"}, "values": {"band_gap_eV": 5.4, "gap_type": "indirect", "valence_top_at": "near k = (0, 0, 0.43)", "conduction_bottom_at": "zone-boundary point k = (0, 0, 1)", "least_direct_gap_eV": 5.47, "least_direct_gap_at": "near k = (0, 0, 0.86)", "band_gap_with_spin_orbit_eV": 5.4}, "ground_state": {"method": "r²SCAN", "program": "dft", "energy_above_hull_meV_per_atom": 33, "band_gap_eV": 3.91, "magnetic_order": "none"}, "notes_on_the_results": {"notes": ["Spin–orbit coupling doesn't change the gap in r²SCAN on this structure, and so is taken not to change HSE06's."], "on_the_method": {"known_error": "In our tests on ten ionic halides to which it gave 4 to 6 eV, HSE06 was 1.1 to 2.6 eV narrower than the measured band gap."}}, "run_times": {"this_property": ["HSE06 single point with band energies (11 atoms, 32 k-points, bands at 5 k-points): 11 s on 16 vCPUs (Intel Xeon).", "r²SCAN+SOC single point with band energies (11 atoms, 75 k-points, with a search for the band edges over many further k-points): 27 s on 16 vCPUs (Intel Xeon).", "Together these used 10 vCPU-minutes.", "Of these, the runs added for a study of the band edges with spin–orbit coupling (methods run: r²SCAN+SOC) used 7.2 vCPU-minutes.", "A calculation may also rest on runs that weren't added for it."]}}